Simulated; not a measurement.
{"formula": "MoTe2", "space_group": "P-6m2", "property": "point defect", "of": {"defect": "Cr on Mo's site", "site": ["Mo", "2h", "1/3", "2/3", 0.3222]}, "method": {"name": "r²SCAN+rVV10 supercell at one k-point, searched from several starting structures in PBEsol, corrected for its size, and set against HSE06's band edges", "program": "VASP 6.6.1, with our DFT code for the band edges and the permittivity, and pydefect 0.10.1 for the correction", "known_error": "Twenty-nine levels of Ti to Cu, nearly all in tetrahedral semiconductors, were 0.2 eV from measured ones on average, but both in gaps of over 3.5 eV were 0.8 too high; formation energies were 0.5 eV off for Schottky and Frenkel pairs, nearly all in halides, and a like calculation of neutral oxygen vacancies was 0.8 eV off."}, "notes": ["Charges from +2 to −2 were calculated, in a supercell of 81 atoms whose images lie 10.6 Å apart. There, at one mean-value k-point, away from Γ, VASP relaxed 23 defect structures with PBEsol, and then, with r²SCAN+rVV10, the best at each charge that the defect held. A relaxation stops, often at its first step in the second functional, once it is predicted to gain under 4 meV more in the first or 8 meV in the second, and that gain is counted. One that runs out of steps may have up to 50 meV left. The size correction (after Kumagai and Oba) uses a static permittivity of 7.2 to 19.6 by axis. Of two sites it is on the one that is lowest at a charge of +2, by 0.16 eV in PBEsol. Its other charges were started only there, and on another site its levels may differ.", "Only the nearest neighbours are listed, so longer bonds may be left out.", "The remaining notes are on the crystal's structure and ground state.", "Without spin–orbit coupling, a narrow gap in r²SCAN+rVV10 of a compound of Sb, Te, Hg or Tl can be too wide as well as too narrow."], "caution": "Some of these results are doubtful; see the notes after them.", "structure": {"cell": {"a": 3.54, "c": 22.015}, "sites": [["Mo", "1a", 0, 0, 0], ["Mo", "2h", "1/3", "2/3", 0.3222], ["Te", "2g", 0, 0, 0.2406], ["Te", "2g", 0, 0, 0.4037], ["Te", "2h", "1/3", "2/3", 0.0815]], "relaxed_in": "r²SCAN+rVV10", "starting_structure": "a calculated one from the Alexandria database"}, "values": {"stable_charges": null, "transition_levels": null, "formation_energy_with_fermi_level_at_valence_band_top_eV": null, "formation_energy_with_fermi_level_in_mid_gap_eV": null}, "ground_state": {"method": "r²SCAN+rVV10", "program": "our DFT code", "energy_above_hull_meV_per_atom": 11, "magnetic_order": "none"}, "notes_on_the_results": {"notes": ["The band edges are HSE06's, by our DFT code, 1.3 eV apart. Aligned by the mean electrostatic potential, HSE06's valence-band top lies 0.21 eV below r²SCAN+rVV10's, and its conduction-band bottom 0.13 eV above r²SCAN+rVV10's, whose gap is 0.94 eV with the supercell's settings. These values leave out spin–orbit coupling, which narrows the ground state's gap by 0.02 eV. Unless it is said below, a deep level stays put while those edges move, so its depth changes by that edge's shift.", "The defect's levels aren't settled, since at a charge of +1 a run didn't finish or didn't settle.", "The study goes on without counting those runs of the defect, so none of the numbers below is settled. That leaves no calculated state at a charge of +1, though one there may be stable. It may lie far lower, so any formation energy below may be far too high, and any charge beyond those that were calculated is a guess. As the Fermi level rises through the gap, the defect's charge goes from 0 to −1. (0/−1) lies 0.97 eV above the valence-band top and 0.31 eV below the conduction-band bottom.", "At a charge of 0, it has 6 Te at 2.64 Å, where Mo had 6 Te at 2.72 Å. At a charge of −1, with three unpaired electrons and 50% of the atoms' spin on one Cr, it has 6 Te at 2.66 to 2.71 Å, where Mo had 6 Te at 2.72 Å.", "Formation energy, not settled: 1.25 eV with the Fermi level in mid-gap (1.25 eV at the valence-band top and 0.95 eV at the conduction-band bottom), under the conditions of growth that favour the defect most, with chemical potentials, counted from the elements at 0 K, of −1.15 eV for Cr and −0.88 eV for Mo, in equilibrium with elemental Te and solid Cr₅Te₈ from the Materials Project.", "At a charge of +1 at least one starting structure didn't settle, or rearranged the whole cell, and is left out. Where Cr has a partly filled d or f shell, its levels are less sure, since r²SCAN misplaces such a shell.", "The remaining notes are on the crystal's structure and ground state.", "The crystal lies 11 meV per atom above another structure of this formula, a measured one (COD 9009147) in space group P6_3/mmc."]}, "run_times": {"this_property": ["Our DFT code, r²SCAN single point, 2 runs (9 atoms): 6 s (49 k-points) and 12 s (242 k-points) on 4 vCPUs (AMD EPYC).", "Our DFT code, r²SCAN single point with band energies, 3 runs (9 atoms): from 11 s (128 k-points, bands at 4 k-points) to 22 s (162 k-points, bands at 75 k-points) on 4 vCPUs (AMD EPYC), summing to 47 s.", "Our DFT code, HSE06 single point with band energies (9 atoms, 128 k-points, bands at 3 k-points): 1.9 min on 16 vCPUs (AMD EPYC).", "Our DFT code, HSE06 single point (9 atoms, 128 k-points): 57 s on 16 vCPUs (AMD EPYC).", "Our DFT code, r²SCAN DFPT Γ-point phonons, permittivity and Born charges with their ground state (9 atoms, 162 k-points, further k-points of its own for the field's response): 67 s on 16 vCPUs (AMD EPYC).", "pydefect, finite-size charge corrections, 19 runs: 2 to 4 s each on 4 vCPUs, summing to 52 s.", "Its runs, timed or not, include those on the perfect crystal, and any on an element, but not those behind its hull of competing phases."]}}